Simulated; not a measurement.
{"formula": "La5Ni2", "space_group": "C2/c", "property": "relaxed structure and formation energy", "method": {"name": "r²SCAN", "program": "dft", "known_error": "On alloys and other crystals with few anions or none in our tests, it missed measured formation enthalpies by 0.05 eV per atom and volumes by 1.5% on average. Its competing phases and elements may have used any of our builds. Put on one zero, their energies agreed within 0.13 meV per atom in nine of ten, but about one magnetic run in fifty ended in another state."}, "notes": ["A learned potential took the relaxation's first steps, and DFT finished it. No distortion of lower symmetry was looked for, except any that an order of spins or orbitals brings, so the crystal may be unstable against one.", "The hull is built from a list of measured and predicted phases of these elements, in the same method. Most of those were relaxed by a learned potential and then loosely by DFT, which in a few left the potential's cell as it was.", "In our tests the cohesive energies of 22 transition metals missed by 0.4 eV per atom on average, and a compound carries its elements' errors in proportion.", "The states at the Fermi level are averaged over about 0.1 eV.", "A label such as La1 counts that element's sites, in the structure's order.", "The formation energy is relative to double hcp La and ferromagnetic fcc Ni.", "Our list of phases has no other structure of this formula, so none was compared."], "values": {"formation_energy_eV_per_atom": -0.189, "energy_above_hull_meV_per_atom": 2, "cohesive_energy_eV_per_atom": 4.33, "band_gap_eV": 0.0, "states_at_fermi_level_per_eV_per_atom": 1.05, "unenhanced_sommerfeld_coefficient_mJ_per_K2_per_mol_of_atoms": 2.47, "density_g_per_cm3": 6.6, "volume_Å3_per_atom": 29.18, "magnetic_order": "none", "dimensions_of_bonding": 3, "is_polar": false, "nearest_neighbours_Å": {"La–Ni": 2.78}, "neighbours": {"La1": "4 Ni (2 at 2.93 and 2 at 2.94 Å) and 8 La (4 at 3.64, 2 at 3.68 and 2 at 3.69 Å)", "La2": "2 Ni at 2.78 and 2.96 Å (139° apart) and 11 La at 3.64 to 4.10 Å [1 more Ni at 3.71 Å]", "La3": "3 Ni (1 at 2.81, 1 at 3.02 and 1 at 3.49 Å, the nearest two 99° apart) and 10 La at 3.57 to 4.02 Å", "Ni": "7 La (6 at 2.78 to 3.02 and 1 at 3.49 Å)"}, "lowest_mixture_of_other_formulas": [{"formula": "La7Ni3", "space_group": "P6_3mc", "share_of_atoms": 0.714, "formation_energy_eV_per_atom": -0.2, "structure_is_from": "the Materials Project"}, {"formula": "La3Ni", "space_group": "Pnma", "share_of_atoms": 0.286, "formation_energy_eV_per_atom": -0.167, "structure_is_from": "the Materials Project"}], "energy_above_that_mixture_meV_per_atom": 2}, "structure": {"cell": {"a": 17.335, "b": 6.719, "c": 7.053, "beta": 95.91}, "sites": [["La", "4e", 0, 0.0673, 0.25], ["La", "8f", 0.0938, 0.3934, 0.9201], ["La", "8f", 0.2132, 0.068, 0.3303], ["Ni", "8f", 0.1067, 0.1988, 0.5775]], "relaxed_in": "r²SCAN", "before_relaxation": {"source": "a calculated one from the Alexandria database", "space_group": "C2/c", "cell": {"a": 17.448, "b": 6.619, "c": 7.153, "beta": 96.72}, "sites": [["La", "4e", 0, 0.0703, 0.25], ["La", "8f", 0.0951, 0.3984, 0.9232], ["La", "8f", 0.2128, 0.0715, 0.3218], ["Ni", "8f", 0.1078, 0.1918, 0.5794]]}}, "notes_on_the_results": {"notes": ["The relaxed crystal is itself among the listed phases, one from Alexandria.", "No lower state came from starting with parallel or opposed spins."]}, "run_times": {"relaxation_and_ground_state": ["The learned potential PET-OMat, first guess at the structure, which DFT may not use (14 atoms): 7 s on 4 vCPUs (Intel Xeon).", "r²SCAN single point (14 atoms, 30 k-points, spin-polarised): 45 s on 4 vCPUs (AMD EPYC).", "r²SCAN single point, 20 runs (14 atoms): from 7 s (100 k-points, light settings) to 2.7 min (100 k-points, spin-polarised, light settings) on 16 vCPUs, summing to 18 min.", "r²SCAN relaxation (14 atoms, 120 k-points, 6 steps): 32 s on 16 vCPUs (AMD EPYC).", "r²SCAN single point with band energies (14 atoms, 120 k-points, bands at 180 k-points): 19 s on 16 vCPUs (AMD EPYC).", "Together these used 5.1 vCPU-hours."]}}